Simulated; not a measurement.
{"formula": "CaCu2Si2", "space_group": "I4/mmm", "property": "relaxed structure and formation energy", "method": {"name": "r²SCAN", "program": "dft", "known_error": "On alloys and other crystals with few anions or none in our tests, it missed measured formation enthalpies by 0.05 eV per atom and volumes by 1.5% on average."}, "notes": ["A learned potential took the relaxation's first steps, and DFT finished it. No distortion of lower symmetry was looked for, except any that an order of spins or orbitals brings, so the crystal may be unstable against one.", "The hull is built from a list of measured and predicted phases of these elements, in the same method. Most of those were relaxed by a learned potential and then loosely by DFT, which in a few left the potential's cell as it was.", "In our tests the cohesive energies of 22 transition metals missed by 0.4 eV per atom on average, and a compound carries its elements' errors in proportion.", "The states at the Fermi level are averaged over about 0.1 eV.", "The formation energy is relative to fcc Ca, fcc Cu and diamond Si.", "Our list of phases has no other structure of this formula, so none was compared."], "values": {"formation_energy_eV_per_atom": -0.432, "energy_above_hull_meV_per_atom": 0, "cohesive_energy_eV_per_atom": 4.27, "band_gap_eV": 0.0, "states_at_fermi_level_per_eV_per_atom": 0.29, "unenhanced_sommerfeld_coefficient_mJ_per_K2_per_mol_of_atoms": 0.68, "density_g_per_cm3": 4.62, "volume_Å3_per_atom": 16.06, "magnetic_order": "none", "dimensions_of_bonding": 3, "is_polar": false, "nearest_neighbours_Å": {"Si–Si": 2.37, "Cu–Si": 2.39, "Ca–Si": 3.1}, "neighbours": {"Ca": "8 Si at 3.10 Å and 8 Cu at 3.18 Å", "Cu": "4 Si at 2.39 Å, 4 Cu at 2.86 Å and 4 Ca at 3.18 Å", "Si": "1 Si at 2.37 Å, 4 Cu at 2.39 Å and 4 Ca at 3.10 Å"}, "lowest_mixture_of_other_formulas": [{"formula": "CaCu9Si4", "space_group": "I4/mcm", "share_of_atoms": 0.494, "formation_energy_eV_per_atom": -0.237, "structure_is_by_analogy": true}, {"formula": "Ca2CuSi3", "space_group": "Fmmm", "share_of_atoms": 0.494, "formation_energy_eV_per_atom": -0.568, "structure_is_by_analogy": true}, {"formula": "Si", "share_of_atoms": 0.012}], "energy_above_that_mixture_meV_per_atom": -35}, "measured": ["Measured at an unlisted temperature: a = 4.040 Å and c = 10.000 Å (Zeitschrift für Naturforschung B 25, 1350, 1970; COD 7222657). The relaxed volume is 1.6% smaller. In the measured cell, the relaxed fractional coordinates put every atom within 0.05 Å of its measured place.", "Measured: volume 16.32 Å³/atom (diffraction)."], "structure": {"cell": {"a": 4.044, "c": 9.818}, "sites": [["Ca", "2a", 0, 0, 0], ["Cu", "4d", 0, 0.5, 0.25], ["Si", "4e", 0, 0, 0.3793]], "relaxed_in": "r²SCAN", "before_relaxation": {"source": "a measured one from the Crystallography Open Database", "space_group": "I4/mmm", "cell": {"a": 4.04, "c": 10}, "sites": [["Ca", "2a", 0, 0, 0], ["Cu", "4d", 0, 0.5, 0.25], ["Si", "4e", 0, 0, 0.384]]}}, "notes_on_the_results": {"notes": ["The relaxed crystal is itself among the listed phases, one from the Materials Project, and the Materials Project or the COD lists a sample in its space group.", "No lower state came from starting with parallel spins."]}, "run_times": {"relaxation_and_ground_state": ["r²SCAN single point, 5 runs (5 atoms): from 2 s (400 k-points, light settings) to 10 s (400 k-points, spin-polarised, light settings) on 4 vCPUs, summing to 29 s.", "r²SCAN relaxation (5 atoms, 512 k-points, 5 steps): 11 s on 4 vCPUs (AMD EPYC).", "r²SCAN single point with band energies (5 atoms, 576 k-points, bands at 284 k-points): 12 s on 4 vCPUs (Intel Xeon).", "Together these used 3.5 vCPU-minutes."]}}